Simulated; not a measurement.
{"formula": "Sr2CuAg", "space_group": "Amm2", "property": "plasma frequency and Fermi velocity", "method": {"name": "r²SCAN", "program": "The DFT code and BoltzTraP2 26.3.1", "known_error": "In our tests on 28 metals, its plasma frequencies missed the measured ones by 13% in the median and were mostly too high, most of all in the magnets Fe and FeSn, at 1.7 and 2.6 times the measured."}, "notes": ["BoltzTraP2 interpolated the bands from 288 irreducible k-points. The sums over the Fermi surface are at 300 K, without spin–orbit coupling. The plasma frequency is Drude's, unscreened. All electrons are taken to have one mean free path λ, which isn't calculated. Correlations that make electrons heavier are left out."], "values": {"plasma_frequency_eV": 4.31, "rms_fermi_velocity_1e5_m_per_s": 5.98, "resistivity_times_mean_free_path_1e-16_ohm_m2": 17.1, "lowest_plasma_frequency_eV": 3.61, "highest_plasma_frequency_eV": 5.07, "resistivity_times_mean_free_path_along_best_axis_1e-16_ohm_m2": 13.1, "resistivity_times_mean_free_path_along_worst_axis_1e-16_ohm_m2": 24.1}, "structure": {"cell": {"a": 4.584, "b": 4.464, "c": 11.725}, "sites": [["Sr", "2a", 0, 0, 0], ["Sr", "2b", 0.5, 0, 0.2802], ["Cu", "2a", 0, 0, 0.7001], ["Ag", "2b", 0.5, 0, 0.5797]], "relaxed_in": "r²SCAN", "starting_structure": "a calculated one from the Alexandria database"}, "ground_state": {"method": "r²SCAN", "program": "dft", "energy_above_hull_meV_per_atom": 36, "magnetic_order": "none"}, "notes_on_the_results": {"notes": ["The plasma frequency is 5.07 eV along a, 4.13 along b and 3.61 along c, with a root mean square of 4.31. On their own k-mesh, these sums have 0.60 states per eV and atom at the Fermi level.", "The resistivity times λ is 13.1 × 10⁻¹⁶ Ω m² along a, 17.4 along b and 24.1 along c, with a harmonic mean of 17.1."]}, "run_times": {"this_property": ["r²SCAN single point with band energies, 3 runs (4 atoms, 420 k-points): from 17 s (bands at 132 k-points) to 23 s (bands at 320 k-points) on 4 vCPUs (AMD EPYC), summing to 60 s.", "BoltzTraP2, band interpolation and Boltzmann transport, 2 runs (4 atoms, 3 bands): 5 s (288 irreducible k-points) and 7 s (132 irreducible k-points) on 4 vCPUs (AMD EPYC).", "Together these used 4.8 vCPU-minutes."]}}